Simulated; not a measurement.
{"formula": "LiMoO2(PO4)", "space_group": "P2_1/c", "property": "phonon spectrum", "method": {"name": "harmonic phonons by finite displacements in r²SCAN", "program": "The DFT code for the forces and phonopy 4.13 for the interpolation, with our own scripts for the force constants and sums", "known_error": "In our tests of r²SCAN on insulators without moments, the highest optical frequency at Γ, without any longitudinal shift, was typically 1.3% from the measured one (91 crystals) and the entropy at 298 K 1.2% (62), with nine in ten within about 6 and 4%, but one soft polar mode was 30% too low."}, "notes": ["The force constants are from frozen waves at 8 distinct wavevectors, on a superlattice that is at least 12 Å across.", "The LO–TO splitting is from Born charges and ε∞ found by perturbation theory with r²SCAN.", "The optical frequencies at Γ are without the shift of the longitudinal modes.", "The sums over the modes are given whether or not the crystal survives to each temperature, and leave out anharmonicity and thermal expansion.", "An instability between the calculated wavevectors could be missed, as could a weak one to a uniform strain.", "The Debye temperature is that of a Debye spectrum with the same mean frequency, and can lie far from the usual one, which rests on the sound waves.", "The dispersion's lines are in the reciprocal axes of the conventional cell, and run from Γ up to the wave that doubles the primitive cell. A point with * is interpolated, which is least sure for the lowest branches, and can make a real mode imaginary. At ζ = 0 the longitudinal modes have their shift for that direction. Only the lowest and the highest modes are listed, and … stands for the rest.", "Wavevectors q are in the reciprocal axes of the conventional cell.", "The remaining notes are on the crystal's structure and ground state.", "In a wide-gap oxide of Ti, V, Nb, Ta, Mo or W, the gap in r²SCAN is typically 0 to 15% below the measured edge of absorption, by our tests."], "values": {"has_imaginary_modes": false, "highest_frequency_cm-1": 1151, "optical_frequencies_at_gamma_cm-1": [60, 67, 85, 94, 110, 116, 117, 127, 130, 136, 143, 143, 147, 148, 160, 162, 172, 177, 180, 182, 191, 205, 208, 211, 218, 224, 224, 233, 247, 249, 253, 261, 270, 271, 276, 281, 287, 288, 292, 292, 295, 299, 305, 319, 326, 331, 333, 336, 348, 380, 382, 388, 390, 395, 410, 411, 414, 415, 417, 439, 440, 442, 447, 453, 457, 469, 481, 491, 525, 561, 563, 568, 572, 574, 575, 579, 579, 634, 640, 646, 655, 865, 866, 905, 921, 932, 935, 940, 941, 972, 978, 981, 981, 999, 1000, 1001, 1002, 1024, 1026, 1026, 1044, 1054, 1134, 1141, 1142], "highest_longitudinal_frequency_at_gamma_cm-1": 1143, "frequencies_at_zone_boundary_cm-1": {"q = (0, 0, 1/2)": [45, 45, 60, 60, 82, 82, 92, 92, 106, 106, 123, 123, 134, 134, 146, 146, 168, 168, 172, 172, 182, 182, 195, 195, 197, 197, 207, 207, 224, 224, 248, 248, 256, 256, 261, 261, 262, 262, 285, 285, 290, 290, 292, 292, 307, 307, 328, 328, 337, 337, 359, 359, 380, 380, 392, 392, 408, 408, 412, 412, 416, 416, 439, 439, 448, 448, 459, 459, 480, 480, 503, 503, 565, 565, 570, 570, 576, 576, 579, 579, 636, 636, 652, 652, 882, 882, 920, 920, 933, 933, 945, 945, 979, 979, 980, 980, 999, 999, 1006, 1006, 1016, 1016, 1043, 1043, 1133, 1133, 1144, 1144], "q = (0, 1/2, 0)": [51, 51, 71, 71, 86, 86, 91, 91, 114, 114, 126, 126, 137, 137, 141, 141, 161, 161, 168, 168, 172, 172, 191, 191, 205, 205, 210, 210, 229, 229, 236, 236, 262, 262, 267, 267, 269, 269, 281, 281, 288, 288, 296, 296, 312, 312, 320, 320, 339, 339, 340, 340, 381, 381, 388, 388, 397, 397, 416, 416, 418, 418, 439, 439, 448, 448, 454, 454, 477, 477, 512, 512, 560, 560, 572, 572, 576, 576, 581, 581, 640, 640, 655, 655, 866, 866, 918, 918, 933, 933, 941, 941, 976, 976, 982, 982, 1001, 1001, 1011, 1011, 1018, 1018, 1049, 1049, 1120, 1120, 1143, 1143], "q = (0, 1/2, 1/2)": [58, 58, 74, 74, 75, 75, 98, 98, 114, 114, 119, 119, 135, 135, 141, 141, 166, 166, 170, 170, 185, 185, 186, 186, 201, 201, 203, 203, 236, 236, 240, 240, 253, 253, 258, 258, 259, 259, 284, 284, 288, 288, 298, 298, 310, 310, 333, 333, 340, 340, 344, 344, 383, 383, 387, 387, 399, 399, 415, 415, 418, 418, 438, 438, 450, 450, 451, 451, 483, 483, 497, 497, 563, 563, 570, 570, 578, 578, 580, 580, 641, 641, 653, 653, 885, 885, 912, 912, 933, 933, 943, 943, 977, 977, 983, 983, 1004, 1004, 1013, 1013, 1018, 1018, 1034, 1034, 1121, 1121, 1148, 1148], "q = (1/2, 0, 0)": [60, 67, 83, 85, 101, 103, 107, 119, 124, 126, 127, 128, 137, 146, 157, 157, 160, 164, 165, 166, 178, 184, 184, 190, 198, 206, 216, 222, 231, 236, 241, 244, 250, 253, 263, 270, 274, 274, 285, 290, 294, 308, 309, 316, 323, 324, 328, 336, 341, 342, 347, 359, 372, 376, 378, 382, 385, 398, 425, 430, 430, 441, 449, 452, 455, 460, 465, 472, 485, 486, 495, 502, 545, 555, 561, 561, 568, 578, 582, 585, 641, 648, 648, 657, 870, 881, 906, 909, 955, 958, 973, 973, 978, 985, 986, 991, 998, 1001, 1008, 1018, 1024, 1029, 1048, 1050, 1126, 1129, 1142, 1151], "q = (1/2, 1/2, 0)": [64, 64, 78, 78, 99, 99, 106, 106, 121, 121, 126, 126, 148, 148, 151, 151, 158, 158, 171, 171, 174, 174, 197, 197, 209, 209, 219, 219, 232, 232, 242, 242, 257, 257, 271, 271, 276, 276, 277, 277, 301, 301, 311, 311, 319, 319, 330, 330, 347, 347, 351, 351, 374, 374, 378, 378, 394, 394, 427, 427, 437, 437, 449, 449, 456, 456, 465, 465, 485, 485, 496, 496, 551, 551, 558, 558, 574, 574, 582, 582, 647, 647, 653, 653, 875, 875, 907, 907, 959, 959, 970, 970, 979, 979, 993, 993, 1001, 1001, 1010, 1010, 1024, 1024, 1048, 1048, 1123, 1123, 1148, 1148], "q = (1/2, 1/2, 1/2)": [67, 67, 81, 81, 97, 97, 104, 104, 115, 115, 129, 129, 144, 144, 154, 154, 164, 164, 169, 169, 187, 187, 195, 195, 213, 213, 214, 214, 232, 232, 239, 239, 252, 252, 258, 258, 279, 279, 284, 284, 301, 301, 306, 306, 326, 326, 338, 338, 342, 342, 350, 350, 376, 376, 377, 377, 394, 394, 429, 429, 436, 436, 442, 442, 458, 458, 471, 471, 486, 486, 493, 493, 550, 550, 555, 555, 576, 576, 584, 584, 647, 647, 652, 652, 867, 867, 915, 915, 961, 961, 971, 971, 979, 979, 989, 989, 1007, 1007, 1018, 1018, 1022, 1022, 1033, 1033, 1133, 1133, 1145, 1145], "q = (1/2, 0, 1/2)": [73, 73, 93, 93, 98, 98, 108, 108, 121, 121, 129, 129, 141, 141, 151, 151, 160, 160, 170, 170, 181, 181, 192, 192, 198, 198, 226, 226, 234, 234, 246, 246, 251, 251, 256, 256, 278, 278, 283, 283, 291, 291, 315, 315, 331, 331, 338, 338, 342, 342, 348, 348, 377, 377, 382, 382, 388, 388, 428, 428, 435, 435, 445, 445, 458, 458, 469, 469, 490, 490, 496, 496, 549, 549, 558, 558, 574, 574, 587, 587, 644, 644, 651, 651, 867, 867, 918, 918, 958, 958, 975, 975, 977, 977, 990, 990, 1000, 1000, 1018, 1018, 1027, 1027, 1036, 1036, 1134, 1134, 1146, 1146]}, "dispersion_cm-1": {"(ζ, 0, 0)": {"ζ = 0": [0, 0, 0, 60, 67, 85, 94, 110, 117, 117, 127, 130, 136, 143, 145, 147, 148, "…", 1054, 1121, 1135, 1141, 1142], "ζ = 1/4*": [34, 35, 87, 96, 96, 102, 107, 111, 114, 119, 123, 131, 132, 141, 142, "…", 1052, 1125, 1131, 1140, 1146], "ζ = 1/2": [60, 67, 83, 85, 101, 103, 107, 119, 124, 126, 127, 128, 137, 146, 157, "…", 1050, 1126, 1129, 1141, 1151]}, "(0, ζ, 0)": {"ζ = 0": [0, 0, 0, 60, 73, 85, 94, 111, 116, 117, 127, 130, 136, 143, 143, 147, 148, 162, "…", 1054, 1109, 1134, 1141, 1142], "ζ = 1/4*": [29, 39, 51, 66, 70, 89, 96, 101, 112, 120, 122, 133, 135, 138, 144, "…", 1052, 1112, 1128, 1142, 1144], "ζ = 1/2": [51, 51, 71, 71, 86, 86, 91, 91, 114, 114, 126, 126, 137, 137, 141, 141, 161, 161, 168, 168, 172, 172, 191, 191, 205, 205, 210, 210, 229, 229, "…", 1011, 1011, 1018, 1018, 1049, 1049, 1120, 1120, 1143, 1143]}, "(0, 0, ζ)": {"ζ = 0": [0, 0, 0, 60, 67, 85, 94, 110, 116, 117, 127, 130, 136, 143, 143, 147, 152, "…", 1054, 1125, 1141, 1142, 1142], "ζ = 1/4*": [26, 31, 50, 56, 73, 81, 93, 104, 105, 119, 122, 131, 133, 135, 143, "…", 1034, 1051, 1128, 1138, 1143, 1143], "ζ = 1/2": [45, 45, 60, 60, 82, 82, 92, 92, 106, 106, 123, 123, 134, 134, 146, 146, 169, 169, 172, 172, 182, 182, 195, 195, 197, 197, 207, 207, 224, 224, "…", 1006, 1006, 1016, 1016, 1043, 1043, 1133, 1133, 1144, 1144]}}, "density_of_states": {"bin_width_cm-1": 100, "percent_of_modes": [6, 17, 16, 14, 12, 8, 4, 0, 2, 10, 7, 4]}, "mean_frequency_cm-1": 470, "mean_frequency_by_element_cm-1": {"Li": 312, "Mo": 274, "P": 642, "O": 501}, "debye_temperature_of_the_mean_frequency_K": 902, "widest_gap_cm-1": 207, "branch_groups": [{"branches": 72, "range_cm-1": [0, 525], "kinetic_energy_percent": {"O": 63, "Li": 16, "Mo": 15}}, {"branches": 8, "range_cm-1": [545, 589], "kinetic_energy_percent": {"O": 69, "P": 25}}, {"branches": 4, "range_cm-1": [634, 657], "kinetic_energy_percent": {"O": 71, "P": 24}}, {"branches": 20, "range_cm-1": [864, 1054], "kinetic_energy_percent": {"O": 77, "P": 17}}, {"branches": 4, "range_cm-1": [1109, 1151], "kinetic_energy_percent": {"O": 64, "P": 34}}], "zero_point_energy_meV_per_atom": 87.4, "vibrational_free_energy_meV_per_atom": {"50 K": 87, "100 K": 86, "200 K": 78, "298 K": 65, "600 K": -10, "1000 K": -161}, "vibrational_entropy_J_per_K_mol_atoms": {"50 K": 1.0, "100 K": 4.0, "200 K": 10.7, "298 K": 16.6, "600 K": 30.2, "1000 K": 41.9}, "isochoric_heat_capacity_J_per_K_mol_atoms": {"50 K": 2.3, "100 K": 6.6, "200 K": 12.9, "298 K": 16.7, "600 K": 21.8, "1000 K": 23.7}, "isochoric_specific_heat_at_298_K_J_per_g_K": 0.653, "mean_on_site_force_constant_N_per_m": {"Li": 48, "Mo": 797, "P": 981, "O": 333}, "rms_displacement_along_one_axis_at_298_K_Å": {"Li": 0.169, "Mo": 0.076, "P": 0.072, "O": 0.1}, "rms_displacement_along_one_axis_at_0_K_Å": {"Li": 0.101, "Mo": 0.035, "P": 0.039, "O": 0.059}, "rms_displacement_by_axis_at_298_K_Å": {"Li": {"a": 0.208, "b": 0.162, "c": 0.131}, "Mo": {"a": 0.068, "b": 0.081, "c": 0.077}, "P": {"a": 0.063, "b": 0.08, "c": 0.073}, "O": {"a": 0.102, "b": 0.1, "c": 0.099}}}, "structure": {"cell": {"a": 6.343, "b": 7.617, "c": 9.323, "beta": 94.7}, "sites": [["Li", "4e", 0.0489, 0.1747, 0.4591], ["Mo", "4e", 0.2379, 0.0339, 0.8037], ["P", "4e", 0.253, 0.047, 0.1645], ["O", "4e", 0.0717, 0.5882, 0.6569], ["O", "4e", 0.159, 0.0048, 0.6231], ["O", "4e", 0.2256, 0.1801, 0.2837], ["O", "4e", 0.2279, 0.6695, 0.3738], ["O", "4e", 0.2648, 0.1404, 0.0202], ["O", "4e", 0.4602, 0.5595, 0.7007]], "relaxed_in": "r²SCAN", "starting_structure": "a measured one from the Crystallography Open Database"}, "ground_state": {"method": "r²SCAN", "program": "dft", "energy_above_hull_meV_per_atom": 0, "magnetic_order": "none"}, "notes_on_the_results": {"notes": ["The zone's boundary is listed only where a wave doubles the cell. The softest mode there has 43% of its kinetic energy on O and 43% on Mo, and moves the atoms mostly along a. O moves furthest."]}, "run_times": {"this_property": ["r²SCAN single point, 249 runs: from 9 s (36 atoms, 48 k-points) to 1.9 min (72 atoms, 24 k-points) on 16 vCPUs, summing to 2.3 h.", "r²SCAN DFPT permittivity and Born charges with their ground state (36 atoms, 24 k-points, further k-points of its own for the field's response): 25 s on 16 vCPUs (AMD EPYC).", "phonopy, phonon spectrum and thermal properties from given force constants (36 atoms): 15 s on 4 vCPUs (AMD EPYC).", "phonopy, phonon density of states from given force constants (36 atoms): 5 s on 4 vCPUs (AMD EPYC).", "phonopy, phonon dispersion from given force constants (36 atoms): 3 s on 4 vCPUs (AMD EPYC).", "Together these used 36 vCPU-hours."]}}